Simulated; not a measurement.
{"formula": "Li4PbO4", "space_group": "Cmcm", "property": "spin–orbit splittings at the band edges", "method": {"name": "r²SCAN with spin–orbit coupling", "program": "dft", "known_error": "In our tests on 11 semiconductors with no atom heavier than tellurium, r²SCAN's split-off energies were typically 5% under the measured ones (in Carrier and Wei, arXiv:cond-mat/0403409), while its gaps are usually too narrow, and its spin splittings have had only one test against measurement (Sakano et al., arXiv:1205.3005)."}, "notes": ["The bands, and so the gap, were made self-consistent with spin–orbit coupling, with no atom moved.", "The crystal has an inversion, which with time reversal keeps every level twofold, so no band's spins are split.", "The remaining notes are on the crystal's structure and ground state.", "The gap in r²SCAN is typically 20 to 30% too narrow, by our tests."], "structure": {"cell": {"a": 8.325, "b": 7.177, "c": 6.54}, "sites": [["Li", "8e", 0.1537, 0, 0], ["Li", "8g", 0.146, 0.2569, 0.25], ["Pb", "4c", 0, 0.6434, 0.25], ["O", "8f", 0, 0.2071, 0.0219], ["O", "8g", 0.2245, 0.5155, 0.25]], "relaxed_in": "r²SCAN", "starting_structure": "a measured one from the Crystallography Open Database"}, "values": {"r²SCAN_gap_without_the_coupling_eV": 1.95, "r²SCAN_gap_with_the_coupling_eV": 1.96, "valence_top_at": "Γ", "conduction_bottom_at": "Γ", "valence_spin_splitting_meV": 0, "valence_spin_splitting_coefficient_α_eV_Å": 0, "conduction_spin_splitting_meV": 0, "conduction_spin_splitting_coefficient_α_eV_Å": 0}, "ground_state": {"method": "r²SCAN", "program": "dft", "energy_above_hull_meV_per_atom": 0, "magnetic_order": "none"}, "notes_on_the_results": {"notes": ["Without the coupling, neither edge is a threefold level that lies clear of the other bands, so no split-off energy is given."]}, "run_times": {"this_property": ["r²SCAN+SOC single point with band energies (18 atoms, 60 k-points, with a search for the band edges over many further k-points): 13 s on 16 vCPUs (AMD EPYC)."]}}